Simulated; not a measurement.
{"formula": "NiPdCl6", "space_group": "P-31c", "property": "magnetic ground state among collinear orders", "method": {"name": "r²SCAN+U+rVV10 (U = 2.4 eV on Ni)", "program": "dft", "known_error": "On oxides and halides with a U in our tests, it told rightly whether a magnet has a net moment or is an antiferromagnet in 158 of 184, missed measured ordered moments by 0.3 μB on average, and gave an order to 10 of 11 that really have none. Its competing phases and elements may have used any of our builds. Put on one zero, their energies agreed within 0.13 meV per atom in nine of ten, but about one magnetic run in fifty ended in another state."}, "notes": ["The moments are spins alone, and a site's is that within a sphere whose radius is about 0.4 of its atom's shortest bond.", "In our tests on five chlorides and bromides, the gap in r²SCAN with a U was up to 1.5 eV too narrow."], "caution": "Some of these results are doubtful; see the notes after them.", "structure": {"cell": {"a": 5.991, "c": 11.254}, "sites": [["Ni", "2a", 0, 0, 0.25], ["Pd", "2c", "1/3", "2/3", 0.25], ["Cl", "12i", 0.0218, 0.342, 0.1312]], "relaxed_in": "r²SCAN+U+rVV10 (U = 2.4 eV on Ni)", "starting_structure": "a guess, made by putting other elements into another crystal's structure, and relaxing or resizing it with learned potentials"}, "values": {"magnetic_order": "antiferromagnetic", "kind_of_order_is_decided_in_this_method": true, "net_moment_μB_per_formula_unit": 0.0, "site_moments_μB": {"Ni": [1.67, -1.67], "Cl": [0.04, -0.04]}, "list_of_orders": [{"order": "the ground state's order (spins opposed in all of the Ni–Ni pairs at 5.63 Å and none at 5.99 Å)", "energy_meV_per_magnetic_atom": -1.8}, {"order": "spins opposed in none of the Ni–Ni pairs at 5.63 Å and 2/3 at 5.99 Å", "energy_meV_per_magnetic_atom": -1.4}, {"order": "spins opposed in half of the Ni–Ni pairs at 5.63 Å and 2/3 at 5.99 Å", "energy_meV_per_magnetic_atom": -1.0}, {"order": "spins opposed in half of the Ni–Ni pairs at 5.63 Å and none at 5.99 Å", "energy_meV_per_magnetic_atom": -0.9}, {"order": "parallel spins", "energy_meV_per_magnetic_atom": 0}]}, "ground_state": {"method": "r²SCAN+U+rVV10", "program": "dft", "energy_above_hull_meV_per_atom": 0}, "notes_on_the_results": {"notes": ["By their coarse meshes of k-points, the list's energies can be several meV off.", "The crystal's relaxation began in space group C2/c with 16 atoms in the primitive cell, and ended within 0.03 Å of the higher symmetry of space group P-31c.", "Spins are opposed in all of the Ni–Ni pairs at 5.63 Å and in none at 5.99 Å. The spins form alternating (001) layers, 5.6 Å apart.", "This is the lowest state found from 12 collinear starts. The list's distances and energies, per Ni, are from rougher runs with fewer k-points, on the structure relaxed from parallel spins. With the two compared states relaxed and with the full k-points, this state lies 1.8 meV per Ni below parallel spins. The list leaves out further states, from −0.6 up."]}}